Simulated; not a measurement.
{"formula": "Cu2CdO3", "space_group": "Pmmn", "property": "magnetic ground state among collinear orders", "method": {"name": "r²SCAN+U (U = 3 eV on Cu)", "program": "dft", "known_error": "It can choose the wrong order, or give one to a crystal that really has none, and on three antiferromagnets of divalent Cu in our tests, r²SCAN with a U made the strongest coupling 1.3 to 1.9 times the measured one. Its competing phases and elements may have used any of our builds. Put on one zero, their energies agreed within 0.13 meV per atom in nine of ten, but about one magnetic run in fifty ended in another state."}, "notes": ["The moments are spins alone, and a site's is that within a sphere whose radius is about 0.4 of its atom's shortest bond.", "A label such as O2 counts that element's sites, in the structure's order.", "In our tests on ten oxides and oxychlorides of divalent Cu, the gap in r²SCAN with a U missed measured ones by 0.4 eV on average, and was from 1.0 too narrow to 0.4 too wide."], "caution": "Some of these results are doubtful; see the notes after them.", "values": {"magnetic_order": "antiferromagnetic", "kind_of_order_is_decided_in_this_method": true, "net_moment_μB_per_formula_unit": 0.0, "site_moments_μB": {"Cu": [0.61, -0.61], "O2": [0.07, -0.07]}, "list_of_orders": [{"order": "the ground state's order (spins opposed in half of the Cu–Cu pairs at 2.86 Å, all at 3.32 Å, half at 3.59 Å, all at 3.62 Å, all at 3.98 Å, half at 6.67 Å and all at 6.72 Å)", "energy_meV_per_magnetic_atom": -104}, {"order": "spins opposed in half of the Cu–Cu pairs at 2.86 Å, all at 3.32 Å, half at 3.59 Å, all at 3.62 Å, all at 3.98 Å, half at 6.67 Å and none at 6.72 Å", "energy_meV_per_magnetic_atom": -104}, {"order": "spins opposed in half of the Cu–Cu pairs at 2.86 Å, none at 3.32 Å, half at 3.59 Å, none at 3.62 Å, all at 3.98 Å, half at 6.67 Å and all at 6.72 Å", "energy_meV_per_magnetic_atom": -103}, {"order": "spins opposed in half of the Cu–Cu pairs at 2.86 Å, none at 3.32 Å, half at 3.59 Å, none at 3.62 Å, all at 3.98 Å, half at 6.67 Å and none at 6.72 Å", "energy_meV_per_magnetic_atom": -103}, {"order": "parallel spins", "energy_meV_per_magnetic_atom": 0}]}, "structure": {"origin_choice": 2, "cell": {"a": 3.993, "b": 9.938, "c": 3.541}, "sites": [["Cu", "4e", 0.25, 0.5836, 0.1644], ["Cd", "2a", 0.25, 0.25, 0.3185], ["O", "2b", 0.25, 0.75, 0.4375], ["O", "4e", 0.25, 0.0801, 0.8759]], "relaxed_in": "r²SCAN+U (U = 3 eV on Cu)", "starting_structure": "a calculated one from the Materials Project"}, "ground_state": {"method": "r²SCAN+U", "program": "dft", "energy_above_hull_meV_per_atom": 37}, "notes_on_the_results": {"notes": ["By their coarse meshes of k-points, the list's energies can be several meV off.", "Spins are opposed in half of the Cu–Cu pairs at 2.85 Å and in all at 3.31 Å. The pairs that O bridges at over 140° are Cu–O–Cu at 3.99 Å (172°), all opposed.", "This is the lowest state found from 18 collinear starts. The list's distances and energies, per Cu, are from rougher runs with fewer k-points, on the structure relaxed from parallel spins. With the two compared states relaxed and with the full k-points, this state lies 116 meV per Cu below parallel spins. The list leaves out further states, from −102 up.", "The electrons with a U may settle in several states, and this is the lowest that a search found in this cell."]}}